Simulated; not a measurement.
{"subject": "A step of wet etching: the Si–N bond of Si(OH)₃–NH₂, attacked in water by H₃O⁺ (hydrolysis), with 2 further water molecules", "context": "The cluster is a free molecule that stands for one site of silicon nitride, with no lattice to hold it. The etchant is met in acid baths. Clusters and etchants are crossed systematically, so this needn't be a workable etch, and one step's rate isn't a film's etch rate.", "cluster_smiles": "O[Si:1](O)(O)[NH2:2]", "etchant_smiles": "[OH3+:3]", "numbered_atoms": "1 is the centre, 2 leaves it, and 3 or an atom like it attacks. Protons on N, O, S and halogens are free to move, so the names are of the starting forms.", "total_charge": 1, "method": {"search": "A learned potential (OrbMol-v2), with a correction for the solvent that we fitted to DFT, searched at random for the complexes, intermediates and saddles, with protons passing directly or by way of the other molecules. It kept only paths on which the named etchant breaks the named bond, though a water may bind the centre too, and which leave the cluster's other bonds whole. So an attack by another of the molecules, on another bond or on a capping group may be faster. Most of that search ran on a quicker network that we taught to copy the potential, which then refined the lowest. All structures are closed shells, so no path by way of radicals, or of the solid's own electrons and holes, was searched.", "structures_and_vibrations": "B3LYP-D4 in PySCF, in a C-PCM continuum of water with SMD's radii (but at least 2 Å for metals), then converged the lowest candidates, followed each saddle downhill to both its ends by relaxations in short steps, and gave the vibrations, by differences of its forces. Its basis is def2-SVP on H to F, and def2-TZVP on heavier atoms without the main groups' f functions, with diffuse functions on N, chalcogens and halogens. Every structure, vibration and energy here is from DFT or beyond. ", "energies": "Final energies are single points by PySCF, in the def2-TZVPD basis with density fitting, in SMD's continuum of water at 25 °C, with SMD18's radii for Br and I and at least 2 Å for each metal. Elements past Kr have def2's scalar-relativistic core potentials, and there is no other relativity, no spin–orbit coupling and no counterpoise correction. The second continuum is C-PCM, with 1.2 times the van der Waals radii (1.32 Å for H, and at least 2.4 Å for metals) and no surface tensions. The values in a vacuum are on the same structures. There most ions with two or more negative charges don't bind their last electrons, which only the basis holds in. CCSD(T) is a composite estimate of its basis limit in a vacuum, with ωB97M-V's solvation energy added: Hartree–Fock in quadruple zeta, MP2's correlation extrapolated from triple and quadruple zeta (both by PySCF), and Psi4's DLPNO-CCSD(T) less its local MP2 in triple zeta, with its normal cut-offs, but for a tight one on pairs and looser ones on triples. The bases are jun-cc-pV(n+d)Z for H, B to F and Al to Cl, cc-pwCVnZ for the d block, and aug-cc-pwCVnZ less its highest diffuse shell for the heavier p block, with core potentials from Cu on. The d block's outer cores and the heavier p block's d shells are correlated, and other cores are frozen. On 14 small reactions of ours, the local approximation was 0.014 eV (0.6% of their mean size) from canonical CCSD(T) on average, and at most 0.04 eV (3%), and bound every complex a little too weakly.", "charges_and_bond_orders": "Charges, Wiberg's bond orders (both in intrinsic atomic orbitals) and frontier levels are ωB97M-V's in SMD. Atoms are numbered by their lines in that point's own structure, and angles are in degrees.", "free_energies": "A free energy adds to each method's energy the zero-point and thermal terms of a rigid rotor and harmonic oscillator, with Grimme's free-rotor entropy for soft modes, at 1 mol/L. Each state is the lowest arrangement that was found for it, with no symmetry number or entropy of conformers, so values are for one bond. Changes of conformer and of hydrogen bonds, the moves of protons away from an intermediate's centre or within the reactants' and products' complexes, and a metal's uptake of water are all taken to be fast.", "barriers_and_rates": "The barrier is the largest rise in free energy along the path, from the separate reactants, their complex, or any intermediate that is reached before that rise's top. B3LYP-D4, with estimated thermal terms, judges which minima off the path are so reached. But where such a minimum seemed deep enough to raise the barrier, and its way in lay within about 30 kJ/mol of that top, ωB97M-V at 25 °C settles it for all methods. Every method's barrier is along the path that is lowest by ωB97M-V, which needn't be its own lowest. Rates are Eyring's, with no tunnelling or recrossing. The continuum is that of pure water at 25 °C at every temperature, which is a rough stand-in for a hot or concentrated bath, and its own entropy is counted in the energy. Bringing molecules together costs a gas's entropy here, so a barrier from the separate reactants probably grows too fast with temperature, by roughly 15 kJ/mol in 100 K, and these rates give no reliable activation energy."}, "known_errors": "These calculations missed their check against measurements, in every method. On 31 measured rates of molecules in water, ωB97M-V's barriers are 13 kJ/mol (17%) off on average, which is over a hundredfold in rate. It orders 49 of 53 clearly different pairs of molecules' rates rightly, but its differences are about as far off as the measured ones are large. Against 19 etch rates of Si, Ge and their compounds, each taken as one site's barrier, it's 27 kJ/mol (30%) off, and orders only 16 of 21 clear pairs rightly, so it doesn't predict selectivities. Its 22 activation energies are 30 kJ/mol (51%) too low on average. No molecule tested an oxidation, fluoride's attack on Si, or any bond of Si or Ge but Si–O, and nothing tested HfO₂, ZrO₂, a low-k film or any III–V compound but AlN. For Si–N bonds, ωB97M-V's barriers are 38 kJ/mol (40%) too low on average against six etch rates of silicon nitride, and they wrongly make it faster than silica in dilute HF. Water's own path also runs in such a bath, so a barrier above water's doesn't mean that this etchant slows the step. In our own tests, three new searches in place of the one, with an earlier and less thorough way of following them up, moved 102 barriers by 4 kJ/mol (6%) on average, 13 of them by over 10, and by at most 26. Converging and vibrating the structures again in a triple-zeta basis on every atom moved 21 smaller cases' barriers by 1.2 kJ/mol (1.4%) on average, and by at most 4. The forces leave out the grid's response. Adding it, on a finer grid, moved 34 structures' free energies by 0.3 kJ/mol on average (0.4% of a typical barrier), and by at most 3.", "separate_reactants": {"about": "The zero of every level is the cluster alone at 1 mol/L, and the etchant together with its waters at 1 mol/L, each in the continuum.", "cluster": {"centre": "Si2", "centre's_charge": 1.91, "centre's_neighbours": [{"atoms": "Si2–N1", "group": "NH₂, which leaves", "length_ang": 1.694, "bond_order": 0.83, "charge": -1.07, "hydrogen_bonds_accepted": 0}, {"atoms": "Si2–O3", "group": "OH", "length_ang": 1.649, "bond_order": 0.73, "charge": -0.92, "hydrogen_bonds_accepted": 0, "angle_from_the_leaving_atom": 118}, {"atoms": "Si2–O4", "group": "OH", "length_ang": 1.646, "bond_order": 0.74, "charge": -0.92, "hydrogen_bonds_accepted": 0, "angle_from_the_leaving_atom": 104}, {"atoms": "Si2–O5", "group": "OH", "length_ang": 1.644, "bond_order": 0.73, "charge": -0.92, "hydrogen_bonds_accepted": 0, "angle_from_the_leaving_atom": 111}], "highest_filled_eV": -10.012, "lowest_empty_eV": 0.642}, "etchant_with_its_waters": {"molecules": "H₃O⁺ + 2 H₂O", "highest_filled_eV": -12.399}}, "mechanism": "associative: the centre takes a new group, and the bond breaks afterwards", "lowest_path_found": [{"point": "the reactants' complex", "molecules": "SiH₆NO₃⁺ + 3 H₂O", "free_energy_at_25_C_kJ_per_mol": {"ωB97M-V": -19.4, "PBE0-D3(BJ)": -25.2, "r²SCAN-D4": -23.8, "LC-ωPBE-D3(BJ)": -18.7, "CCSD(T)": -22.5, "ωB97M-V in C-PCM": -30.7}, "energy_without_thermal_terms_by_ωB97M-V_kJ_per_mol": -85.4, "centre": "Si2", "centre's_charge": 1.96, "centre's_neighbours": [{"atoms": "Si2–N5", "group": "NH₃, which leaves", "length_ang": 1.835, "bond_order": 0.53, "charge": -0.81, "hydrogen_bonds_accepted": 0}, {"atoms": "Si2–O1", "group": "OH", "length_ang": 1.604, "bond_order": 0.83, "charge": -0.93, "hydrogen_bonds_accepted": 0, "angle_from_the_leaving_atom": 106}, {"atoms": "Si2–O3", "group": "OH", "length_ang": 1.618, "bond_order": 0.79, "charge": -0.9, "hydrogen_bonds_accepted": 0, "angle_from_the_leaving_atom": 108}, {"atoms": "Si2–O4", "group": "OH", "length_ang": 1.609, "bond_order": 0.81, "charge": -0.93, "hydrogen_bonds_accepted": 0, "angle_from_the_leaving_atom": 105}]}, {"point": "saddle 1", "what": "Between the two ends of its descents, Si2–O6 forms.", "unstable_mode_per_cm": "68i", "that_mode_mostly_changes": ["Si2–O6"], "free_energy_at_25_C_kJ_per_mol": {"ωB97M-V": -14.6, "PBE0-D3(BJ)": -12.2, "r²SCAN-D4": -14.8, "LC-ωPBE-D3(BJ)": -10.3, "CCSD(T)": -15.8, "ωB97M-V in C-PCM": -27.5}, "energy_without_thermal_terms_by_ωB97M-V_kJ_per_mol": -77.5, "centre": "Si2", "centre's_charge": 1.92, "centre's_neighbours": [{"atoms": "Si2–N5", "group": "NH₃, which leaves", "length_ang": 1.836, "bond_order": 0.54, "charge": -0.79, "hydrogen_bonds_accepted": 0}, {"atoms": "Si2–O1", "group": "OH", "length_ang": 1.612, "bond_order": 0.81, "charge": -0.92, "hydrogen_bonds_accepted": 0, "angle_from_the_leaving_atom": 100}, {"atoms": "Si2–O3", "group": "OH", "length_ang": 1.612, "bond_order": 0.81, "charge": -0.92, "hydrogen_bonds_accepted": 0, "angle_from_the_leaving_atom": 100}, {"atoms": "Si2–O4", "group": "OH", "length_ang": 1.629, "bond_order": 0.77, "charge": -0.91, "hydrogen_bonds_accepted": 0, "angle_from_the_leaving_atom": 99}, {"atoms": "Si2–O6", "group": "OH₂", "length_ang": 2.838, "bond_order": 0.07, "charge": -0.8, "hydrogen_bonds_accepted": 0, "angle_from_the_leaving_atom": 171}]}, {"point": "intermediate 1", "what": "an adduct", "molecules": "SiH₈NO₄⁺ + 2 H₂O", "free_energy_at_25_C_kJ_per_mol": {"ωB97M-V": -27.2, "PBE0-D3(BJ)": -24.6, "r²SCAN-D4": -27.4, "LC-ωPBE-D3(BJ)": -26.6, "CCSD(T)": -30.0, "ωB97M-V in C-PCM": -36.7}, "energy_without_thermal_terms_by_ωB97M-V_kJ_per_mol": -94.9, "centre": "Si2", "centre's_charge": 1.88, "centre's_neighbours": [{"atoms": "Si2–N5", "group": "NH₃, which leaves", "length_ang": 1.922, "bond_order": 0.45, "charge": -0.77, "hydrogen_bonds_accepted": 0}, {"atoms": "Si2–O1", "group": "OH", "length_ang": 1.65, "bond_order": 0.74, "charge": -0.93, "hydrogen_bonds_accepted": 0, "angle_from_the_leaving_atom": 89}, {"atoms": "Si2–O3", "group": "OH", "length_ang": 1.657, "bond_order": 0.72, "charge": -0.92, "hydrogen_bonds_accepted": 0, "angle_from_the_leaving_atom": 88}, {"atoms": "Si2–O4", "group": "OH", "length_ang": 1.657, "bond_order": 0.72, "charge": -0.92, "hydrogen_bonds_accepted": 0, "angle_from_the_leaving_atom": 89}, {"atoms": "Si2–O7", "group": "OH₂", "length_ang": 1.895, "bond_order": 0.42, "charge": -0.71, "hydrogen_bonds_accepted": 0, "angle_from_the_leaving_atom": 179}], "imaginary_modes_counted_as_real_per_cm": ["52i"]}, {"point": "saddle 2", "what": "Between the two ends of its descents, Si2–N5 breaks, H15 moves from O3 to O6, H16 moves from O6 to O8, H17 moves from O7 to N5 and H18 moves from O8 to O7.", "unstable_mode_per_cm": "113i", "that_mode_mostly_changes": ["Si2–N5"], "free_energy_at_25_C_kJ_per_mol": {"ωB97M-V": 4.9, "PBE0-D3(BJ)": 5.0, "r²SCAN-D4": -0.7, "LC-ωPBE-D3(BJ)": 9.9, "CCSD(T)": 7.3, "ωB97M-V in C-PCM": -1.2}, "energy_without_thermal_terms_by_ωB97M-V_kJ_per_mol": -50.6, "centre": "Si2", "centre's_charge": 1.94, "centre's_neighbours": [{"atoms": "Si2–N5", "group": "NH₃, which leaves", "length_ang": 2.694, "bond_order": 0.14, "charge": -0.84, "hydrogen_bonds_accepted": 0}, {"atoms": "Si2–O1", "group": "OH", "length_ang": 1.635, "bond_order": 0.76, "charge": -0.91, "hydrogen_bonds_accepted": 0, "angle_from_the_leaving_atom": 80}, {"atoms": "Si2–O3", "group": "OH", "length_ang": 1.676, "bond_order": 0.66, "charge": -0.86, "hydrogen_bonds_accepted": 1, "angle_from_the_leaving_atom": 177}, {"atoms": "Si2–O4", "group": "OH", "length_ang": 1.642, "bond_order": 0.74, "charge": -0.91, "hydrogen_bonds_accepted": 0, "angle_from_the_leaving_atom": 76}, {"atoms": "Si2–O7", "group": "OH", "length_ang": 1.647, "bond_order": 0.72, "charge": -0.87, "hydrogen_bonds_accepted": 1, "angle_from_the_leaving_atom": 79}], "other_changing_bonds": [{"atoms": "O3–H15", "length_ang": 1.533, "bond_order": 0.17}, {"atoms": "O6–H15", "length_ang": 1.027, "bond_order": 0.65}, {"atoms": "O6–H16", "length_ang": 1.073, "bond_order": 0.57}, {"atoms": "O8–H16", "length_ang": 1.41, "bond_order": 0.26}], "other_imaginary_modes_counted_as_real_per_cm": ["23i"]}, {"point": "the products' complex", "molecules": "SiH₄O₄ + NH₄⁺ + 2 H₂O", "free_energy_at_25_C_kJ_per_mol": {"ωB97M-V": -84.8, "PBE0-D3(BJ)": -85.9, "r²SCAN-D4": -86.5, "LC-ωPBE-D3(BJ)": -82.1, "CCSD(T)": -88.5, "ωB97M-V in C-PCM": -98.4}, "energy_without_thermal_terms_by_ωB97M-V_kJ_per_mol": -145.3, "centre": "Si2", "centre's_charge": 1.95, "centre's_neighbours": [{"atoms": "Si2–N5", "group": "NH₄, which leaves", "length_ang": 3.747, "bond_order": 0, "charge": -0.61, "hydrogen_bonds_accepted": 0}, {"atoms": "Si2–O1", "group": "OH", "length_ang": 1.625, "bond_order": 0.77, "charge": -0.94, "hydrogen_bonds_accepted": 0}, {"atoms": "Si2–O3", "group": "OH", "length_ang": 1.635, "bond_order": 0.75, "charge": -0.92, "hydrogen_bonds_accepted": 0}, {"atoms": "Si2–O4", "group": "OH", "length_ang": 1.628, "bond_order": 0.77, "charge": -0.94, "hydrogen_bonds_accepted": 0}, {"atoms": "Si2–O8", "group": "OH", "length_ang": 1.653, "bond_order": 0.71, "charge": -0.91, "hydrogen_bonds_accepted": 1}], "imaginary_modes_counted_as_real_per_cm": ["24i"]}], "barrier": {"at_25_C_kJ_per_mol": {"ωB97M-V": 32.2, "PBE0-D3(BJ)": 30.2, "r²SCAN-D4": 26.8, "LC-ωPBE-D3(BJ)": 36.6, "CCSD(T)": 37.3, "ωB97M-V in C-PCM": 35.6}, "range_over_the_methods_kJ_per_mol": 10.5, "that_range_as_percent_of_ωB97M-V's_barrier": 33, "by_ωB97M-V_it_runs": "from intermediate 1 to saddle 2", "its_parts_by_ωB97M-V_kJ_per_mol": {"energy_in_a_vacuum": 42.0, "the_continuum": 2.3, "zero_point_energy": -10.8, "thermal_enthalpy": -1.2, "minus_T_times_entropy": -0.1}, "the_same_rise_by_the_structures'_B3LYP-D4_kJ_per_mol": 23.5}, "rates": [{"celsius": 25, "barrier_by_ωB97M-V_kJ_per_mol": 32.2, "log10_of_the_rate_per_second_with_1_mol_per_L_of_etchant": {"ωB97M-V": 7.2, "PBE0-D3(BJ)": 7.5, "r²SCAN-D4": 8.1, "LC-ωPBE-D3(BJ)": 6.4, "CCSD(T)": 6.3, "ωB97M-V in C-PCM": 6.6}, "log10_of_the_dilute_rate_constant_from_the_separate_reactants_by_ωB97M-V_L_per_mol_s": "so high that the reactants' meeting would limit it"}, {"celsius": 80, "barrier_by_ωB97M-V_kJ_per_mol": 32.0, "log10_of_the_rate_per_second_with_1_mol_per_L_of_etchant": {"ωB97M-V": 8.1, "PBE0-D3(BJ)": 8.4, "r²SCAN-D4": 8.9, "LC-ωPBE-D3(BJ)": 7.5, "CCSD(T)": 7.4, "ωB97M-V in C-PCM": 7.6}}, {"celsius": 160, "barrier_by_ωB97M-V_kJ_per_mol": 31.8, "log10_of_the_rate_per_second_with_1_mol_per_L_of_etchant": {"ωB97M-V": 9.1, "PBE0-D3(BJ)": 9.4, "r²SCAN-D4": 9.8, "LC-ωPBE-D3(BJ)": 8.6, "CCSD(T)": 8.5, "ωB97M-V in C-PCM": 8.7}}], "another_path": {"mechanism": "associative: the centre takes a new group, and the bond breaks afterwards", "points": ["the reactants' complex", "saddle 1", "intermediate 1", {"point": "saddle 3", "what": "Between the two ends of its descents, H14 moves from O6 to O8 and H16 moves from O3 to O6.", "unstable_mode_per_cm": "337i", "that_mode_mostly_changes": ["O6–H14", "O8–H14"], "free_energy_at_25_C_kJ_per_mol": {"ωB97M-V": -0.9, "PBE0-D3(BJ)": -6.1, "r²SCAN-D4": -12.6, "LC-ωPBE-D3(BJ)": -3.0, "CCSD(T)": 0.0, "ωB97M-V in C-PCM": -5.3}, "energy_without_thermal_terms_by_ωB97M-V_kJ_per_mol": -71.7, "note": "By ωB97M-V, with the thermal terms, it lies under a neighbouring minimum, and so is no barrier from that side.", "centre": "Si2", "centre's_charge": 1.87, "centre's_neighbours": [{"atoms": "Si2–N5", "group": "NH₃, which leaves", "length_ang": 1.992, "bond_order": 0.41, "charge": -0.77, "hydrogen_bonds_accepted": 0}, {"atoms": "Si2–O1", "group": "OH", "length_ang": 1.672, "bond_order": 0.71, "charge": -0.92, "hydrogen_bonds_accepted": 0, "angle_from_the_leaving_atom": 84}, {"atoms": "Si2–O3", "group": "OH", "length_ang": 1.747, "bond_order": 0.59, "charge": -0.88, "hydrogen_bonds_accepted": 1, "angle_from_the_leaving_atom": 179}, {"atoms": "Si2–O4", "group": "OH", "length_ang": 1.672, "bond_order": 0.71, "charge": -0.92, "hydrogen_bonds_accepted": 0, "angle_from_the_leaving_atom": 84}, {"atoms": "Si2–O7", "group": "OH", "length_ang": 1.688, "bond_order": 0.65, "charge": -0.86, "hydrogen_bonds_accepted": 1, "angle_from_the_leaving_atom": 89}], "other_changing_bonds": [{"atoms": "O3–H16", "length_ang": 1.587, "bond_order": 0.16}, {"atoms": "O6–H14", "length_ang": 1.267, "bond_order": 0.37}, {"atoms": "O8–H14", "length_ang": 1.158, "bond_order": 0.47}]}, {"point": "intermediate 2", "what": "an adduct", "molecules": "SiH₇NO₄ + H₃O⁺ + H₂O", "free_energy_at_25_C_kJ_per_mol": {"ωB97M-V": 2.6, "PBE0-D3(BJ)": -1.5, "r²SCAN-D4": -7.8, "LC-ωPBE-D3(BJ)": 1.0, "CCSD(T)": 3.2, "ωB97M-V in C-PCM": -0.6}, "energy_without_thermal_terms_by_ωB97M-V_kJ_per_mol": -75.0, "centre": "Si2", "centre's_charge": 1.88, "centre's_neighbours": [{"atoms": "Si2–N5", "group": "NH₃, which leaves", "length_ang": 1.987, "bond_order": 0.42, "charge": -0.77, "hydrogen_bonds_accepted": 0}, {"atoms": "Si2–O1", "group": "OH", "length_ang": 1.668, "bond_order": 0.71, "charge": -0.92, "hydrogen_bonds_accepted": 0, "angle_from_the_leaving_atom": 85}, {"atoms": "Si2–O3", "group": "OH", "length_ang": 1.7, "bond_order": 0.64, "charge": -0.85, "hydrogen_bonds_accepted": 1, "angle_from_the_leaving_atom": 89}, {"atoms": "Si2–O4", "group": "OH", "length_ang": 1.671, "bond_order": 0.71, "charge": -0.92, "hydrogen_bonds_accepted": 0, "angle_from_the_leaving_atom": 85}, {"atoms": "Si2–O7", "group": "OH", "length_ang": 1.739, "bond_order": 0.59, "charge": -0.89, "hydrogen_bonds_accepted": 1, "angle_from_the_leaving_atom": 177}]}, {"point": "saddle 4", "what": "Between the two ends of its descents, Si2–N5 breaks, H10 moves from O3 to N5 and H15 moves from O6 to O3.", "unstable_mode_per_cm": "171i", "that_mode_mostly_changes": ["Si2–N5"], "free_energy_at_25_C_kJ_per_mol": {"ωB97M-V": 10.1, "PBE0-D3(BJ)": 8.5, "r²SCAN-D4": 2.3, "LC-ωPBE-D3(BJ)": 13.2, "CCSD(T)": 12.1, "ωB97M-V in C-PCM": 5.7}, "energy_without_thermal_terms_by_ωB97M-V_kJ_per_mol": -54.4, "centre": "Si2", "centre's_charge": 1.91, "centre's_neighbours": [{"atoms": "Si2–N5", "group": "NH₃, which leaves", "length_ang": 2.437, "bond_order": 0.23, "charge": -0.82, "hydrogen_bonds_accepted": 0}, {"atoms": "Si2–O1", "group": "OH", "length_ang": 1.683, "bond_order": 0.64, "charge": -0.89, "hydrogen_bonds_accepted": 1, "angle_from_the_leaving_atom": 176}, {"atoms": "Si2–O3", "group": "OH", "length_ang": 1.668, "bond_order": 0.68, "charge": -0.85, "hydrogen_bonds_accepted": 1, "angle_from_the_leaving_atom": 82}, {"atoms": "Si2–O4", "group": "OH", "length_ang": 1.647, "bond_order": 0.74, "charge": -0.91, "hydrogen_bonds_accepted": 0, "angle_from_the_leaving_atom": 83}, {"atoms": "Si2–O7", "group": "OH", "length_ang": 1.646, "bond_order": 0.75, "charge": -0.91, "hydrogen_bonds_accepted": 0, "angle_from_the_leaving_atom": 83}], "other_changing_bonds": [{"atoms": "O3–H15", "length_ang": 1.564, "bond_order": 0.16}, {"atoms": "O6–H15", "length_ang": 1.021, "bond_order": 0.66}]}, "the products' complex"], "barrier_at_25_C_kJ_per_mol": {"ωB97M-V": 37.4, "PBE0-D3(BJ)": 33.7, "r²SCAN-D4": 29.7, "LC-ωPBE-D3(BJ)": 39.8, "CCSD(T)": 42.1, "ωB97M-V in C-PCM": 42.4}}, "net_reaction": {"about": "That bond's reaction with the neutral reagent, between separate molecules in the continuum with no explicit water, each at 1 mol/L but for water, which is pure. Against eight measured equilibria, ωB97M-V's net reactions are 28 kJ/mol (109%) too favourable for the four in which HF replaces a borate's OH, and 6 (47%) off on average for the rest.", "smiles": "N[Si](O)(O)O + O >> N + O[Si](O)(O)O", "free_energy_at_25_C_kJ_per_mol": {"ωB97M-V": -44.4, "PBE0-D3(BJ)": -42.2, "r²SCAN-D4": -47.3, "LC-ωPBE-D3(BJ)": -41.1, "CCSD(T)": -44.9, "ωB97M-V in C-PCM": -50.0}, "energy_without_thermal_terms_by_ωB97M-V_kJ_per_mol": -36.4}, "starts_in_the_search": 9824, "series": ["Si–NH₂, with NH₂ or OH on the centre, in which what changes is the number of OH groups on the centre", "Si(OH)₃ bound to N, in which what changes is the group that leaves", "M(OH)₃–NH₂, in which what changes is the element M", "Si(OH)₃–NH₂ with each etchant"], "structures_ang": {"the separate cluster": ["N -0.417 1.092 0.897", "Si 0.075 -0.104 -0.197", "O 1.586 -0.743 -0.027", "O -1.065 -1.280 -0.042", "O 0.206 0.508 -1.717", "H -0.840 0.843 1.788", "H 0.068 1.985 0.951", "H 1.810 -1.150 0.822", "H -0.874 -2.156 -0.409", "H -0.549 1.004 -2.066"], "the reactants' complex": ["O 0.631 1.854 0.971", "Si 0.900 1.383 -0.539", "O 1.535 2.643 -1.331", "O 1.756 0.045 -0.797", "N -0.756 1.043 -1.252", "O -1.575 -1.165 0.317", "O 0.877 -2.374 -0.030", "O -0.936 0.390 2.487", "H 0.067 1.304 1.600", "H 1.974 2.518 -2.186", "H 1.462 -0.857 -0.492", "H -0.719 0.798 -2.251", "H -1.397 1.843 -1.170", "H -2.371 -1.705 0.199", "H -0.805 -1.768 0.195", "H -1.209 0.234 -0.759", "H 1.002 -3.056 -0.709", "H 1.289 -2.735 0.773", "H -0.466 -0.134 3.153", "H -1.260 -0.263 1.820"], "saddle 1": ["O 1.511 -0.672 0.038", "Si 0.194 -0.762 -0.888", "O -0.365 0.613 -1.517", "O -0.908 -1.897 -0.501", "N 0.908 -1.541 -2.389", "O -1.173 0.065 1.458", "O -1.738 2.391 -0.031", "O 1.405 0.156 2.598", "H 1.500 -0.368 0.983", "H -0.869 1.289 -0.994", "H -1.417 -1.667 0.298", "H 0.206 -1.688 -3.128", "H 1.656 -0.972 -2.809", "H 1.322 -2.463 -2.194", "H -1.450 0.958 1.171", "H -0.406 0.203 2.049", "H -1.312 3.251 0.116", "H -2.638 2.598 -0.331", "H 1.874 0.982 2.801", "H 1.700 -0.479 3.271"], "intermediate 1": ["O 0.433 0.263 1.800", "Si -0.720 0.355 0.624", "O -1.934 -0.769 0.528", "O -0.749 1.642 -0.420", "N -1.823 1.366 1.831", "O 2.720 -0.896 0.586", "O 0.350 -0.682 -0.547", "O -0.090 -0.651 -3.105", "H 1.298 -0.139 1.587", "H -1.742 -1.562 0.008", "H -0.225 1.578 -1.231", "H -2.717 1.635 1.408", "H -2.045 0.838 2.681", "H 3.075 -1.778 0.781", "H 1.312 -0.808 -0.322", "H -1.368 2.233 2.134", "H 0.214 -0.681 -1.550", "H 0.516 -0.067 -3.589", "H 0.015 -1.521 -3.524", "H 3.482 -0.357 0.318"], "saddle 2": ["O 1.995 1.205 0.564", "Si 0.804 0.434 -0.251", "O -0.371 1.628 -0.313", "O 1.154 0.075 -1.814", "N 2.614 -1.553 -0.078", "O -2.901 1.390 -0.055", "O -0.062 -0.705 0.564", "O -2.740 -0.812 1.058", "H 2.827 0.729 0.696", "H -0.090 2.527 -0.545", "H 0.586 0.492 -2.480", "H 2.261 -2.373 -0.578", "H 2.958 -1.891 0.826", "H 3.436 -1.242 -0.601", "H -1.898 1.540 -0.216", "H -2.945 0.438 0.439", "H 0.393 -1.545 0.721", "H -1.755 -0.876 0.976", "H -2.928 -0.771 2.010", "H -3.337 1.311 -0.923"], "the products' complex": ["O 1.792 -0.959 0.725", "Si 1.340 0.503 1.273", "O 2.422 0.996 2.395", "O 1.368 1.696 0.166", "N -1.856 -0.518 -0.395", "O 0.239 -2.355 -1.039", "O -0.730 1.829 -1.595", "O -0.184 0.306 1.883", "H 1.232 -1.467 0.089", "H 2.663 0.385 3.108", "H 0.626 1.766 -0.484", "H -1.610 -0.332 0.590", "H -1.631 0.337 -0.943", "H -1.253 -1.297 -0.731", "H 0.155 -3.298 -0.824", "H 0.586 -2.333 -1.946", "H -2.847 -0.761 -0.485", "H -0.466 1.760 -2.527", "H -0.618 1.080 2.275", "H -1.229 2.660 -1.536"], "saddle 3": ["O -0.501 2.125 -0.009", "Si -0.797 0.543 0.445", "O 0.788 0.243 1.117", "O -1.642 0.221 1.852", "N -2.603 0.862 -0.334", "O 2.972 -0.355 -0.147", "O -0.555 -0.694 -0.678", "O 1.630 -1.770 -1.565", "H 0.404 2.424 0.160", "H 0.995 0.764 1.906", "H -1.100 -0.094 2.590", "H -2.576 1.139 -1.320", "H -3.224 0.049 -0.265", "H 2.374 -1.167 -0.915", "H 3.574 -0.833 0.448", "H 2.178 -0.060 0.415", "H -1.261 -0.888 -1.311", "H -3.071 1.624 0.167", "H 1.680 -2.712 -1.324", "H 0.734 -1.422 -1.234"], "intermediate 2": ["O -1.811 -0.427 -0.045", "Si -0.672 0.774 0.166", "O 0.792 0.665 -0.690", "O -1.017 2.232 0.905", "N -1.510 1.598 -1.436", "O 2.320 -1.375 -0.503", "O 0.000 -0.004 1.568", "O 1.102 -2.405 1.375", "H -1.784 -1.126 0.624", "H 0.863 1.067 -1.569", "H -0.813 2.268 1.851", "H -1.505 0.982 -2.255", "H -1.071 2.480 -1.720", "H 1.734 -0.535 -0.626", "H -2.493 1.816 -1.246", "H 2.281 -1.889 -1.330", "H 0.722 0.473 2.004", "H 0.570 -1.570 1.538", "H 0.464 -3.086 1.108", "H 1.829 -1.937 0.281"], "saddle 4": ["O 0.552 -1.387 -0.816", "Si 0.589 -0.464 0.591", "O -0.862 0.302 0.289", "O 1.978 0.373 0.310", "N 0.502 0.921 2.595", "O -2.152 0.497 -1.938", "O 0.615 -1.695 1.684", "O -0.512 -0.829 -3.189", "H 1.233 -2.071 -0.887", "H -1.183 0.949 0.933", "H 2.307 0.980 0.986", "H 0.477 1.925 2.390", "H -0.316 0.727 3.180", "H 1.320 0.775 3.195", "H -1.684 0.464 -1.031", "H -2.191 1.431 -2.215", "H 0.705 -1.490 2.624", "H 0.088 -0.297 -3.736", "H 0.001 -1.072 -2.366", "H -1.468 -0.038 -2.598"]}, "run_times": ["search by a learned potential (OrbMol-v2) plus a model of solvation, 2 runs (10 to 20 atoms): 163 to 1,474 s each on 16 vCPUs (AMD EPYC).", "convergence of saddles, with the descents to their ends, by B3LYP-D4 in C-PCM water, in PySCF, 4 runs (20 atoms): 266 to 591 s each on 8 vCPUs (AMD EPYC).", "relaxation of the lowest candidates by B3LYP-D4 in C-PCM water, in PySCF, 5 runs (20 atoms): 51 to 275 s each on 8 vCPUs (AMD EPYC, Intel Xeon).", "vibrations by B3LYP-D4 in C-PCM water, in PySCF, 9 runs (20 atoms): 218 to 367 s each on 16 vCPUs (AMD EPYC, Intel Xeon).", "def2-TZVPD single points in PySCF, in four functionals in SMD water, and in ωB97M-V also in C-PCM and a vacuum, 14 runs (3 to 20 atoms): 14 to 568 s each on 4 vCPUs (AMD EPYC, Intel Xeon).", "search by a learned potential (OrbMol-v2) plus a model of solvation, 4 runs (3 to 10 atoms): 10 to 237 s each on 4 vCPUs (AMD EPYC).", "relaxation of the lowest candidates by B3LYP-D4 in C-PCM water, in PySCF, 5 runs (3 to 10 atoms): 17 to 128 s each on 4 vCPUs (AMD EPYC, Intel Xeon).", "vibrations by B3LYP-D4 in C-PCM water, in PySCF, 5 runs (3 to 10 atoms): 7 to 106 s each on 4 vCPUs (AMD EPYC)."]}